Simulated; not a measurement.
{"material": "Pm-3m LaMg(100) on Pm-3m YZn(100)", "family": "joints between two conductors", "design": {"substrate": "YZn", "film": "LaMg", "fit": 1}, "method": "One abrupt interface between two stoichiometric slabs in vacuum, at 0 K, with the film strained to the substrate. Indices are on the axes of each space group's standard setting. Each crystal was relaxed beforehand in r²SCAN+rVV10 in VASP. The learned potential PET-MAD ranked its faces and endings, and with D3 chose the arrangement, and but for magnetic metals and some other magnets set the film's thinning and inner displacements and each slab's far face, which DFT holds as they are. r²SCAN+rVV10 in our DFT code (PAW, 480 eV, dipole correction) relaxed up to 6 Å on each side of the interface, and the same atoms of each slab alone, for up to three pairs of endings. The values are those of the pair with the highest work of separation less the cost of its two cuts, which is the potential's less what the bare slabs gain in DFT.", "check_against_measurements": {"summary": "The works were compared with published values for 30 pairs. The 6 pairs of solid elements, whose values rest on estimated surface energies, were 0.27 J/m² off (root mean square), but the 24 of a metal on a carbide, nitride or boride, mostly measured as liquid drops and then raised by 28% (the median by which the solid metals' calculated surface energies exceed their liquids' measured surface tensions), were 1.3 J/m² too high on average, and their differences hardly beat predicting none (1.15 against 1.26 J/m²). The work functions of 41 faces, nearly all of elements, were 0.31 eV off, and 0.11 eV too low on average. Works between other compounds, and the distance, are unchecked. About a fifth of the library was added after this comparison: most of its magnets, ordered alloys and semimetals, every crystal of over 24 atoms, and those with Pr, Nd or a noble gas.", "properties": {"work of separation": {"bar": "missed, with an error in a change of 1.18 J/m², against a bar of 0.45 and 1.44 for predicting no change", "least_change_taken_as_resolved": "1.45 J/m²"}, "contact potential": {"bar": "missed, with an error in a change of 0.41 eV, against a bar of 0.30 and 0.82 for predicting no change", "least_change_taken_as_resolved": "0.45 eV"}}}, "warnings": ["Nothing tests how far the two crystals would react in time, or whether this interface could be grown. Other faces, endings or oxygen contents can give very different values."], "substrate": {"formula": "YZn", "space_group": "Pm-3m", "lattice_lengths_A": [3.553, 3.553, 3.553], "face": "(100)", "cells_in_the_ending": 1, "outer_planes_before_relaxing": "Zn, Y at 1.8 Å", "on_the_relaxed_bare_face": "each element's outermost atom lies at a depth of 0.0 Å for Zn and 1.7 Å for Y", "bare_work_function_eV": 4.34}, "film": {"formula": "LaMg", "space_group": "Pm-3m", "lattice_lengths_A": [3.963, 3.963, 3.963], "face": "(100)", "cells_in_the_ending": 1, "outer_planes_before_relaxing": "La, Mg at 2.0 Å", "on_the_relaxed_bare_face": "each element's outermost atom lies at a depth of 0.0 Å for La and 1.9 Å for Mg", "note": "The lattice lengths are the unstrained crystal's, and the bare levels the strained film's.", "bare_work_function_eV": 2.5}, "fit": "4 cells of LaMg(100) on 5 of YZn(100), with [001] along [012], in 63.1 Å² and 64 atoms; the film is strained by +0.2% and +0.2% in the plane and −0.4% along its normal", "values": {"work_of_separation_J_per_m2": 2.15, "shortest_distance_across_A": 2.94, "contact_potential_eV": -1.84}, "standard_errors": {"work_of_separation_J_per_m2": 0.02, "contact_potential_eV": 0.5, "shortest_distance_across_A": 0.19}, "definitions": {"work_of_separation_J_per_m2": "The energy to part the interface into two relaxed slabs, with the film still strained.", "shortest_distance_across_A": "The shortest distance between an atom of the substrate and one of the film.", "contact_potential_eV": "The film's work function less the substrate's, on the bare faces that join.", "standard_errors": "Rough allowances for tied endings, a field in a slab, charge in r²SCAN's bands or a semimetal's gap on the k-mesh. They aren't statistical, and leave out the method's own error."}, "search": ["the learned potential PET-MAD, with D3's dispersion, relaxed 32 placings of 4 pairs of endings, and has a work of separation of 2.15 J/m² for this one", "YZn ends, before relaxing and in one cell of its face, in Zn, Y at 1.8 Å", "LaMg ends, before relaxing and in one cell of its face, in La, Mg at 2.0 Å"], "other_endings": ["in the same DFT with LaMg ending in Mg, La at 2.0 Å, which ranks 0.04 J/m² behind: contact potential −0.83 eV and work of separation 2.10 J/m², with a bare work function of 3.51 eV for LaMg and Mg–Zn nearest across (its joined cell's furthest atom, of La, moved 0.93 Å; less sure, for a slab that may have changed form)", "in the same DFT with YZn ending in Y, Zn at 1.8 Å and LaMg ending in Mg, La at 2.0 Å, which ranks 0.56 J/m² behind: contact potential +0.35 eV and work of separation 1.58 J/m², with a bare work function of 3.16 eV for YZn, a bare work function of 3.51 eV for LaMg and Mg–Y nearest across (its joined cell's furthest atom, of Mg, moved 0.73 Å; less sure, for a slab that may have changed form)", "another pair of endings ties with the first, in this ranking or in the potential's alone, so its values could have come first"], "bonding": "shortest distance across 2.94 Å (La–Zn, the film's atom first); contacts within 1.17 times their covalent radii and 0.7 Å of both atoms' shortest: La–Zn 25.3 per nm² at 2.94–3.57 Å", "structure": {"cell_A": [[3.553, 7.106, 0.0], [-7.106, 3.553, 0.0], [0.0, 0.0, 38.4]], "symbols": "Y Zn Y Zn Y Zn Y Zn Y Zn Y Zn Y Zn Y Zn Y Zn Y Zn Y Zn Y Zn Y Zn Y Zn Y Zn Y Zn Y Zn Y Zn Y Zn Y Zn Mg La Mg La Mg La Mg La Mg La Mg La Mg La Mg La Mg La Mg La Mg La Mg La", "substrate_atoms": 40, "positions_from_the_learned_potential_A": [[-3.56, 3.55, 7.13], [-1.78, 5.33, 8.76], [-3.55, 3.55, 10.6], [-1.78, 5.33, 12.36], [-3.55, 3.55, 14.14], [-1.78, 5.43, 15.94], [-3.41, 3.6, 17.59], [-1.37, 5.26, 19.22], [-3.56, 7.1, 7.13], [-1.78, 8.88, 8.76], [-3.55, 7.11, 10.6], [-1.78, 8.88, 12.36], [-3.55, 7.11, 14.14], [-1.87, 8.87, 15.94], [-3.56, 7.12, 18.22], [-1.69, 9.31, 19.25], [3.55, 7.1, 7.13], [-5.33, 5.33, 8.76], [3.55, 7.11, 10.6], [-5.33, 5.33, 12.36], [0.0, 0.0, 14.14], [-5.24, 5.34, 15.94], [3.41, 7.06, 17.59], [-5.42, 4.91, 19.24], [-0.0, 3.55, 7.13], [1.78, 5.33, 8.76], [-0.0, 3.55, 10.6], [1.78, 5.33, 12.36], [-0.0, 3.55, 14.14], [1.78, 5.23, 15.93], [0.04, 3.41, 17.6], [1.33, 5.42, 19.29], [-0.0, 7.1, 7.13], [-1.78, 1.78, 8.76], [-0.0, 7.11, 10.6], [-1.78, 1.78, 12.36], [-0.0, 7.11, 14.14], [-1.77, 1.78, 15.8], [-0.03, 7.25, 17.59], [-1.77, 1.78, 19.66], [-3.54, 7.1, 31.27], [0.9, 2.66, 29.3], [-3.54, 7.11, 27.32], [0.9, 2.63, 25.37], [-3.54, 7.12, 23.35], [0.68, 3.11, 21.35], [-5.31, 3.55, 31.27], [2.68, 6.22, 29.3], [-5.31, 3.56, 27.32], [2.64, 6.21, 25.38], [-5.3, 3.53, 23.57], [3.14, 6.47, 21.32], [0.02, 5.33, 31.27], [-2.65, 4.44, 29.3], [0.02, 5.33, 27.32], [-2.61, 4.46, 25.36], [0.03, 5.34, 23.57], [-3.12, 4.22, 21.32], [-1.76, 1.77, 31.27], [-0.87, 7.99, 29.3], [-1.76, 1.78, 27.32], [-0.88, 8.02, 25.39], [-1.79, 1.77, 23.37], [-0.67, 7.52, 21.32]], "relaxed_positions_A": [[-3.56, 3.55, 7.13], [-1.78, 5.33, 8.76], [-3.55, 3.55, 10.6], [-1.78, 5.33, 12.36], [-3.55, 3.55, 14.14], [-1.77, 5.41, 15.94], [-3.41, 3.58, 17.56], [-1.38, 5.23, 19.22], [-3.56, 7.1, 7.13], [-1.78, 8.88, 8.76], [-3.55, 7.11, 10.6], [-1.78, 8.88, 12.36], [-3.55, 7.11, 14.14], [-1.85, 8.89, 15.93], [-3.55, 7.11, 18.13], [-1.67, 9.3, 19.25], [3.55, 7.1, 7.13], [-5.33, 5.33, 8.76], [3.55, 7.11, 10.6], [-5.33, 5.33, 12.36], [0.0, 0.0, 14.14], [-5.26, 5.32, 15.93], [3.41, 7.08, 17.57], [-5.43, 4.92, 19.24], [-0.0, 3.55, 7.13], [1.78, 5.33, 8.76], [-0.0, 3.55, 10.6], [1.78, 5.33, 12.36], [0.0, 3.55, 14.14], [1.77, 5.26, 15.92], [0.03, 3.42, 17.57], [1.34, 5.44, 19.28], [-0.0, 7.1, 7.13], [-1.78, 1.78, 8.76], [-0.0, 7.11, 10.6], [-1.78, 1.78, 12.36], [0.0, 7.11, 14.14], [-1.77, 1.77, 15.8], [-0.02, 7.25, 17.56], [-1.78, 1.78, 19.54], [-3.54, 7.1, 31.43], [0.9, 2.66, 29.46], [-3.54, 7.11, 27.48], [0.93, 2.62, 25.51], [-3.54, 7.12, 23.47], [0.61, 3.15, 21.32], [-5.32, 3.55, 31.43], [2.68, 6.22, 29.46], [-5.32, 3.55, 27.48], [2.64, 6.19, 25.52], [-5.32, 3.55, 23.69], [3.18, 6.51, 21.31], [0.01, 5.32, 31.43], [-2.65, 4.44, 29.46], [0.01, 5.33, 27.48], [-2.61, 4.47, 25.51], [0.03, 5.34, 23.69], [-3.15, 4.16, 21.31], [-1.76, 1.77, 31.43], [-0.88, 7.99, 29.46], [-1.76, 1.78, 27.48], [-0.91, 8.03, 25.52], [-1.78, 1.77, 23.53], [-0.59, 7.48, 21.3]], "largest_force_eV_per_A": 0.059}, "run_times": ["structure search with the learned potential PET-MAD and D3 (64 atoms): 127 s on 16 vCPUs (AMD EPYC).", "r²SCAN+rVV10 relaxation of a slab in our DFT code, 5 runs (40 to 64 atoms): 36 to 167 s each on 16 vCPUs (AMD EPYC, Intel Xeon).", "r²SCAN+rVV10 single point of a slab in our DFT code, 5 runs (40 to 64 atoms): 13 to 349 s each on 16 vCPUs (AMD EPYC, Intel Xeon).", "r²SCAN+rVV10 relaxation of a slab in our DFT code, 2 runs (24 atoms): 81 to 84 s each on 16 vCPUs (AMD EPYC, Intel Xeon).", "r²SCAN+rVV10 single point of a slab in our DFT code, 2 runs (24 atoms): 66 to 97 s each on 16 vCPUs (Intel Xeon)."]}